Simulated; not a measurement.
{"formula": "ScCo2Sb", "space_group": "Fm-3m", "property": "relaxed structure and formation energy", "method": {"name": "r²SCAN", "program": "dft", "known_error": "On magnetic metals in our tests, it missed measured formation enthalpies by 0.08 eV per atom and volumes by 2% on average. Its competing phases and elements may have used any of our builds. Put on one zero, their energies agreed within 0.13 meV per atom in nine of ten, but about one magnetic run in fifty ended in another state."}, "notes": ["A learned potential took the relaxation's first steps, and DFT finished it. No distortion of lower symmetry was looked for, except any that an order of spins or orbitals brings, so the crystal may be unstable against one.", "The values with spin–orbit coupling rest on a further run, with no atom moved and the spins started along c. All the others leave it out.", "The hull is built from a list of measured and predicted phases of these elements, in the same method. Most of those were relaxed by a learned potential and then loosely by DFT, which in a few left the potential's cell as it was.", "In our tests the cohesive energies of 22 transition metals missed by 0.4 eV per atom on average, and a compound carries its elements' errors in proportion.", "The states at the Fermi level are averaged over about 0.1 eV.", "The formation energy is relative to hcp Sc (ferromagnetic in r²SCAN, unlike the real metal; the moments lower that metal by about 40 meV per Sc atom), ferromagnetic fcc Co (lower in r²SCAN than its usual form) and rhombohedral Sb.", "Our list of phases has no other structure of this formula, so none was compared.", "r²SCAN puts the magnetic metals Cr, Fe and Co too low in energy beside many of their compounds, so one that has been made can seem unstable, most of all where that element is among its competing phases. In our tests, the formation energies of CoSb, Co₂P, Zr₂Co, HfCo₂, FeGe, FeSi and Cr₃Si lay about 0.1 to 0.2 eV per atom above measured ones, but those of Pt's alloys with Cr or Fe (CrPt₃, FePt, FePt₃ and Fe₃Pt) lay about as far below.", "r²SCAN can give a metal moments that are too large, or that the real one lacks, and can choose the wrong order."], "values": {"formation_energy_eV_per_atom": -0.416, "energy_above_hull_meV_per_atom": 144, "cohesive_energy_eV_per_atom": 4.42, "band_gap_eV": 0.0, "states_at_fermi_level_per_eV_per_atom": 0.16, "unenhanced_sommerfeld_coefficient_mJ_per_K2_per_mol_of_atoms": 0.37, "density_g_per_cm3": 8.0, "volume_Å3_per_atom": 14.76, "magnetic_order": "ferromagnetic", "kind_of_order_is_decided_in_this_method": true, "net_moment_μB_per_formula_unit": 2.0, "formation_energy_with_spin_orbit_eV_per_atom": -0.412, "band_gap_with_spin_orbit_eV": 0.0, "states_at_fermi_level_with_spin_orbit_per_eV_per_atom": 0.16, "dimensions_of_bonding": 3, "is_polar": false, "nearest_neighbours_Å": {"Co–Sb": 2.68, "Sc–Co": 2.68}, "neighbours": {"Sc": "8 Co at 2.68 Å and 6 Sb at 3.09 Å", "Co": "4 Sc at 2.68 Å, 4 Sb at 2.68 Å and 6 Co at 3.09 Å", "Sb": "8 Co at 2.68 Å and 6 Sc at 3.09 Å"}, "lowest_mixture_of_other_formulas": [{"formula": "ScSb", "space_group": "Fm-3m", "share_of_atoms": 0.5, "formation_energy_eV_per_atom": -1.121, "structure_is_from": "the Materials Project"}, {"formula": "Co", "share_of_atoms": 0.5}], "energy_above_that_mixture_meV_per_atom": 144}, "structure": {"cell": {"a": 6.182}, "sites": [["Sc", "4a", 0, 0, 0], ["Co", "8c", 0.25, 0.25, 0.25], ["Sb", "4b", 0.5, 0.5, 0.5]], "relaxed_in": "r²SCAN", "before_relaxation": {"source": "a calculated one from the Alexandria database", "space_group": "Fm-3m", "cell": {"a": 6.213}, "sites": [["Sc", "4a", 0, 0, 0], ["Co", "8c", 0.25, 0.25, 0.25], ["Sb", "4b", 0.5, 0.5, 0.5]]}}, "notes_on_the_results": {"notes": ["The relaxed crystal is itself among the listed phases, one built by analogy.", "Its electrons could fill whole bands, but these overlap the next by at least 0.99 eV."]}, "run_times": {"relaxation_and_ground_state": ["The learned potential PET-OMat, first guess at the structure, which DFT may not use (4 atoms): 12 s on 4 vCPUs (AMD EPYC).", "r²SCAN single point, 9 runs: from 5 s (4 atoms, 9×9×9 k-mesh, light settings) to 43 s (8 atoms, 720 k-points, spin-polarised) on 4 vCPUs (AMD EPYC), summing to 2.0 min.", "r²SCAN single point (16 atoms, 256 k-points, spin-polarised, light settings): 10 s on 16 vCPUs (AMD EPYC).", "r²SCAN relaxation (4 atoms, 9×9×9 k-mesh, spin-polarised, 5 steps): 10 s on 4 vCPUs (AMD EPYC).", "r²SCAN relaxation, 4 runs (spin-polarised): from 7 s (4 atoms, 15×15×15 k-mesh, 4 steps) to 12 s (8 atoms, 392 k-points, 5 steps) on 16 vCPUs (AMD EPYC), summing to 39 s.", "r²SCAN single point (4 atoms, 9×9×9 k-mesh, spin-polarised, light settings): 10 s on 4 vCPUs (AMD EPYC).", "r²SCAN single point with band energies, 2 runs (4 atoms, 15×15×15 k-mesh, spin-polarised): 9 s (bands at 8 k-points) and 12 s (bands at 132 k-points) on 4 vCPUs (AMD EPYC).", "r²SCAN single point with density of states (4 atoms, 13×13×13 k-mesh, spin-polarised): 10 s on 4 vCPUs (AMD EPYC).", "r²SCAN+SOC single point with density of states (4 atoms, 13×13×13 k-mesh): 16 s on 16 vCPUs (AMD EPYC).", "Together these used 30 vCPU-minutes."]}}